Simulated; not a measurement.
{"formula": "CeO2", "space_group": "Fm-3m", "property": "elastic stiffness", "method": {"name": "r²SCAN, from the stresses under strains of about 1% with the atoms relaxed, at 0 K", "program": "dft", "known_error": "In our tests of r²SCAN on semiconductors and insulators without moments, the bulk modulus was typically 6% from the measured one (167 crystals), and the shear modulus 4%, mostly too high (57)."}, "notes": ["The constants are the independent ones, in Voigt's notation.", "The first three moduli are a polycrystal's, as Hill's means of Reuss's and Voigt's bounds, and they give the sound speeds and the Debye temperature. The hydrostatic bulk modulus is a single crystal's, in the limit of zero pressure. The minimum conductivity is Cahill's estimate of what vibrations alone would carry in the same solid fully disordered, at high temperature, and isn't the crystal's.", "An elastically stable crystal can still have unstable vibrations.", "The remaining notes are on the crystal's structure and ground state.", "The gap in r²SCAN is typically 20 to 30% too narrow, by our tests."], "values": {"bulk_modulus_GPa": 192, "shear_modulus_GPa": 78.2, "young_modulus_GPa": 206, "poisson_ratio": 0.32, "elastically_stable": true, "elastic_constants_GPa": {"C11": 364, "C12": 106, "C44": 55.2}, "density_g_per_cm3": 7.11, "hydrostatic_bulk_modulus_GPa": 192, "bulk_modulus_bounds_GPa": [192, 192], "shear_modulus_bounds_GPa": [71.6, 84.8], "universal_anisotropy_index": 0.92, "bulk_over_shear_modulus": 2.45, "young_moduli_along_x_y_z_GPa": [316, 316, 316], "linear_compressibilities_along_x_y_z_per_TPa": [1.74, 1.74, 1.74], "longitudinal_sound_speed_km_per_s": 6.45, "transverse_sound_speed_km_per_s": 3.32, "mean_sound_speed_km_per_s": 3.71, "debye_temperature_K": 465, "minimum_lattice_thermal_conductivity_W_per_m_K": 1.3}, "measured": ["The measured bulk modulus is 202 GPa, by x-ray diffraction under pressure, on a powder (Paulin et al., Nanomaterials, 2020).", "The measured Debye temperature is 455 K, from heat capacity below 10 K, on a polycrystal (Morrison et al., Journal of Chemical Physics, 2019).", "The measured elastic constants are C₁₁ = 403 GPa, C₁₂ = 105 GPa and C₄₄ = 60 GPa, at room temperature, by Brillouin scattering (quoted by Kanchana et al., Journal of Physics: Condensed Matter, 2006).", "Crystals usually soften as they warm, so a modulus that is measured at room temperature tends to lie below the true one at 0 K.", "Measured: C11 403 GPa (fluorite, single crystal, 298 K).", "Measured: C12 105 GPa (fluorite, single crystal, 298 K).", "Measured: C44 60 GPa (fluorite, single crystal, 298 K).", "Measured: Poisson's ratio 0.3 (fluorite, 298 K).", "Measured: Poisson's ratio 0.311 (cubic).", "Measured: Young's modulus 249 GPa (fluorite, polycrystal, 298 K).", "Measured: Young's modulus 215 GPa (polycrystal, nanoindentation).", "Measured: bulk modulus 230 GPa (cerianite, powder, isothermal, K' assumed 4, diamond anvil cell XRD).", "Measured: bulk modulus 204 GPa (fluorite, 300 K).", "Measured: bulk modulus 220 GPa (powder, high-pressure synchrotron X-ray diffraction).", "Measured: density 7.3 g/cm³ (cubic).", "Measured: density 7.3 g/cm³ (approximate).", "Measured: longitudinal speed of sound 6.357 km/s (cubic fluorite, ceramic, ultrasonic time of flight in Paris-Edinburgh press).", "Measured: shear modulus 82.7 GPa (cubic fluorite, ceramic, ultrasonic shear sound speed and XRD density).", "Measured: transverse speed of sound 3.39 km/s (cubic fluorite, ceramic, ultrasonic time of flight in Paris-Edinburgh press)."], "structure": {"cell": {"a": 5.438}, "sites": [["Ce", "4a", 0, 0, 0], ["O", "8c", 0.25, 0.25, 0.25]], "relaxed_in": "r²SCAN", "starting_structure": "a measured one from the Crystallography Open Database"}, "ground_state": {"method": "r²SCAN", "program": "dft", "energy_above_hull_meV_per_atom": 0, "magnetic_order": "none"}, "run_times": {"this_property": ["r²SCAN relaxation in a fixed cell for the elastic constants, 2 runs (3 atoms, 432 k-points, 3 steps): 18 s each on 4 vCPUs (Intel Xeon)."]}}